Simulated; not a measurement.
{"formula": "Ga2AsP", "space_group": "R3m", "property": "band gap", "method": {"name": "HSE06, without phonons or spin–orbit coupling, but for the values that name the coupling", "program": "dft", "known_error": "In our tests on 150 semiconductors to which it gave 1 to 4 eV, HSE06 missed the measured gap by 0.3 eV on average, and was up to about 1 eV too narrow in ionic ones."}, "notes": ["In our tests on 16 gaps under 4 eV, HSE06 with the coupling was 0.2 eV narrower than measured on average, and it can be 1 eV narrower in an ionic crystal."], "caution": "The crystal's structure or ground state is in some doubt; see the notes after the results.", "values": {"band_gap_eV": 1.86, "gap_type": "direct", "valence_top_at": "Γ", "conduction_bottom_at": "Γ", "least_direct_gap_eV": 1.86, "band_gap_with_spin_orbit_eV": 1.78}, "measured": ["Measured on GaP0.5As0.5 (alloy, F-43m): band gap 2.05 eV.", "Measured on GaP0.5As0.5 (alloy, F-43m): smallest direct gap 2.04 eV (polycrystal, 1e+17 carriers per cm³, 300 K, electroreflectance)."], "structure": {"cell": {"a": 3.93, "c": 19.261}, "sites": [["Ga", "3a", 0, 0, 0], ["Ga", "3a", 0, 0, 0.4952], ["As", "3a", 0, 0, 0.6224], ["P", "3a", 0, 0, 0.1226]], "relaxed_in": "r²SCAN", "starting_structure": "a calculated one from the Materials Project"}, "ground_state": {"method": "r²SCAN", "program": "dft", "energy_above_hull_meV_per_atom": 10, "band_gap_eV": 1.46, "magnetic_order": "none"}, "notes_on_the_results": {"notes": ["The gap with spin–orbit coupling is HSE06's, less the 0.08 eV that the coupling takes from the gap in r²SCAN on this structure.", "The remaining notes are on the crystal's structure and ground state.", "Another structure of this formula, one from Alexandria in space group I-42d, lies 6 meV per atom below the crystal."]}, "run_times": {"this_property": ["HSE06 single point with band energies (4 atoms, 196 k-points, bands at 1 k-point): 13 s on 16 vCPUs (AMD EPYC).", "r²SCAN+SOC single point with band energies (4 atoms, 108 k-points, with a search for the band edges over many further k-points): 7 s on 16 vCPUs (AMD EPYC).", "Together these used 5.3 vCPU-minutes.", "Of these, the runs added for a study of the band edges with spin–orbit coupling (methods run: r²SCAN+SOC) used 1.9 vCPU-minutes.", "A calculation may also rest on runs that weren't added for it."]}}